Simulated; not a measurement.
{"formula": "B2AsP", "space_group": "P-4m2", "property": "point defect", "of": {"defect": "interstitial H"}, "method": {"name": "HSE06 supercell at one k-point, with the atoms held where r²SCAN left them after a search in PBEsol, and corrected for its size", "program": "VASP 6.6.1, with our DFT code for the band gap and the permittivities, and pydefect 0.10.1 for the correction", "known_error": "Hydrogen's levels were 0.09 eV from measured ones on average in eight semiconductors."}, "notes": ["Charges from +1 to −1 were calculated, in a supercell of 68 atoms whose images lie 9.9 Å apart. There, at one mean-value k-point, away from Γ, VASP relaxed twelve defect structures with PBEsol, and then, with r²SCAN, the best at each charge that the defect held. A relaxation stops, often at its first step in the second functional, once it is predicted to gain under 4 meV more in the first or 8 meV in the second, and that gain is counted. One that runs out of steps may have up to 50 meV left. The size correction (after Kumagai and Oba) uses a static permittivity of 9.1 to 9.2 by axis.", "Only its likeliest places were calculated, so a lower one may have been missed. Only the nearest neighbours are listed, so longer bonds may be left out.", "The remaining notes are on the crystal's structure and ground state.", "The gap in r²SCAN is typically 20 to 30% too narrow, by our tests."], "structure": {"cell": {"a": 3.293, "c": 4.661}, "sites": [["B", "2g", 0, 0.5, 0.2624], ["As", "1a", 0, 0, 0], ["P", "1c", 0.5, 0.5, 0.5]], "relaxed_in": "r²SCAN", "starting_structure": "a calculated one from the Alexandria database"}, "values": {"host_band_gap_eV": 1.8, "stable_charges": [1, 0, -1], "transition_levels": [{"charges": "+1/0", "above_valence_band_eV": 0.7, "below_conduction_band_eV": 1.11}, {"charges": "0/-1", "above_valence_band_eV": 1.51, "below_conduction_band_eV": 0.29}]}, "ground_state": {"method": "r²SCAN", "program": "our DFT code", "energy_above_hull_meV_per_atom": 29, "magnetic_order": "none"}, "notes_on_the_results": {"notes": ["VASP then ran HSE06 on three of the defect's structures and on the perfect cell, with the atoms held. Those are the states that were stable in r²SCAN or might become so, and the hybrid hasn't tested any other charge. The valence-band top is the perfect cell's highest level, moved by r²SCAN's step from its k-point to the true top, and the gap of 1.8 eV is HSE06's by our DFT code.", "As the Fermi level rises through the gap, the defect's charge goes from +1 to 0, then −1. (+1/0) lies 0.70 eV above the valence-band top and 1.11 eV below the conduction-band bottom. (0/−1) lies 1.51 eV above the valence-band top and 0.29 eV below the conduction-band bottom.", "Counting from the valence-band top, the study from r²SCAN's energies, in the same gap, has (+1/0) at 0.67 eV; (0/−1) at 1.59 eV.", "At a charge of +1, it has 1 B at 1.31 Å and 1 P at 1.47 Å. At a charge of 0, with one unpaired electron and 66% of the atoms' spin on one P and one B, it has 1 B at 1.25 Å. At a charge of −1, it has 1 B at 1.25 Å."]}, "run_times": {"this_property": ["Our DFT code, r²SCAN single point (4 atoms, 245 k-points): 5 s on 4 vCPUs (Intel Xeon).", "Our DFT code, HSE06 single point with band energies (4 atoms, 256 k-points, bands at 3 k-points): 16 s on 16 vCPUs (Intel Xeon).", "Our DFT code, r²SCAN single point with band energies (4 atoms, 567 k-points, bands at 4 k-points): 7 s on 4 vCPUs (Intel Xeon).", "Our DFT code, r²SCAN DFPT Γ-point phonons, permittivity and Born charges with their ground state (4 atoms, 490 k-points, 1,690-point k-mesh for the density and further k-points of its own for the field's response): 53 s on 4 vCPUs (AMD EPYC).", "pydefect, finite-size charge corrections, 14 runs: 2 to 3 s each on 4 vCPUs (AMD EPYC), summing to 30 s.", "Its runs, timed or not, include those on the perfect crystal, and the semilocal search for the defect's structures."]}}